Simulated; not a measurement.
{"formula": "Sc2HfB6", "space_group": "P6/mmm", "property": "electric field gradients and quadrupole couplings", "method": {"name": "r²SCAN", "program": "dft", "known_error": "In our tests on 74 crystals, 83 quadrupole couplings of various elements lay typically 10% from the measured ones, and within 25% four times in five, though small ones can be far off."}, "notes": ["The gradients are for atoms at rest. Vzz is the tensor's principal value of largest size. A coupling is the size of eQVzz/h, for the isotope's tabulated quadrupole moment Q (Stone, IAEA, INDC(NDS)-0833, 2021).", "Spin–orbit coupling is left out, which can move the gradients at and beside Hf. In our tests it moved some heavy elements' by next to nothing, and Bi's in Bi₂Se₃ by over half."], "caution": "Some of these results are doubtful; see the notes after them.", "values": {"sites": {"Sc": {"Vzz_1e21_V_per_m2": 1.31, "asymmetry": 0.0, "isotope": "45Sc", "quadrupole_coupling_size_MHz": 6.97, "highest_NQR_line_MHz": 1.49}, "Hf": {"Vzz_1e21_V_per_m2": 8.96, "asymmetry": 0.0, "isotope": "177Hf", "quadrupole_coupling_size_MHz": 730, "highest_NQR_line_MHz": 157}, "B": {"Vzz_1e21_V_per_m2": 0.38, "asymmetry": 0.01, "Vzz_axis": "along c", "isotope": "11B", "quadrupole_coupling_size_MHz": 0.373, "highest_NQR_line_MHz": 0.187}}}, "structure": {"cell": {"a": 5.44, "c": 3.502}, "sites": [["Sc", "2c", "1/3", "2/3", 0], ["Hf", "1a", 0, 0, 0], ["B", "6k", 0.3326, 0, 0.5]], "relaxed_in": "r²SCAN", "starting_structure": "a calculated one from the Alexandria database"}, "ground_state": {"method": "r²SCAN", "program": "dft", "energy_above_hull_meV_per_atom": 0, "magnetic_order": "none"}, "notes_on_the_results": {"notes": ["By Löwdin's projections, B's p orbital along the axis of Vzz holds 0.92 electrons, and the two across it 0.86 each on average. These counts move charge from anions to cations, so they compare only between sites with like neighbours, and to about 0.03 electron. In our tests an imbalance of under 0.2 electron followed the gradient poorly.", "At Sc and Hf, a coarser mesh of k-points may change the gradient by up to a quarter, or by 0.04 × 10²¹ V/m² where it is small."]}, "run_times": {"this_property": ["r²SCAN single point with electric field gradients (9 atoms, 5,175 k-points): 8 s on 16 vCPUs (AMD EPYC).", "r²SCAN single point with electric field gradients (9 atoms, 2,592 k-points): 18 s on 4 vCPUs (AMD EPYC).", "r²SCAN single point (9 atoms, 1,134 k-points): 12 s on 4 vCPUs (AMD EPYC).", "Together these used 4.1 vCPU-minutes."]}}